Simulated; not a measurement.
{"subject": "A step of wet etching: the Si–N bond of SiF₃–NHSi(NH₂)₃, attacked in water by OH⁻, with 3 further water molecules", "context": "The cluster is a free molecule that stands for one site of silicon nitride, with no lattice to hold it. The etchant is met in TMAH, KOH and ammonia baths. Clusters and etchants are crossed systematically, so this needn't be a workable etch, and one step's rate isn't a film's etch rate.", "cluster_smiles": "N[Si](N)(N)[NH:2][Si:1](F)(F)F", "etchant_smiles": "[OH-:3]", "numbered_atoms": "1 is the centre, 2 leaves it, and 3 or an atom like it attacks. Protons on N, O, S and halogens are free to move, so the names are of the starting forms.", "total_charge": -1, "method": {"search": "A learned potential (OrbMol-v2), with a correction for the solvent that we fitted to DFT, searched at random for the complexes, intermediates and saddles, with protons passing directly or by way of the other molecules. It kept only paths on which the named etchant breaks the named bond, though a water may bind the centre too, and which leave the cluster's other bonds whole. So an attack by another of the molecules, on another bond or on a capping group may be faster. Most of that search ran on a quicker network that we taught to copy the potential, which then refined the lowest. All structures are closed shells, so no path by way of radicals, or of the solid's own electrons and holes, was searched.", "structures_and_vibrations": "B3LYP-D4 in PySCF, in a C-PCM continuum of water with SMD's radii (but at least 2 Å for metals), then converged the lowest candidates, followed each saddle downhill to both its ends by relaxations in short steps, and gave the vibrations, by differences of its forces. Its basis is def2-SVP on H to F, and def2-TZVP on heavier atoms without the main groups' f functions, with diffuse functions on N, chalcogens and halogens. Every structure, vibration and energy here is from DFT or beyond. ", "energies": "Final energies are single points by PySCF, in the def2-TZVPD basis with density fitting, in SMD's continuum of water at 25 °C, with SMD18's radii for Br and I and at least 2 Å for each metal. Elements past Kr have def2's scalar-relativistic core potentials, and there is no other relativity, no spin–orbit coupling and no counterpoise correction. The second continuum is C-PCM, with 1.2 times the van der Waals radii (1.32 Å for H, and at least 2.4 Å for metals) and no surface tensions. The values in a vacuum are on the same structures. There most ions with two or more negative charges don't bind their last electrons, which only the basis holds in. CCSD(T) is a composite estimate of its basis limit in a vacuum, with ωB97M-V's solvation energy added: Hartree–Fock in quadruple zeta, MP2's correlation extrapolated from triple and quadruple zeta (both by PySCF), and Psi4's DLPNO-CCSD(T) less its local MP2 in triple zeta, with its normal cut-offs, but for a tight one on pairs and looser ones on triples. The bases are jun-cc-pV(n+d)Z for H, B to F and Al to Cl, cc-pwCVnZ for the d block, and aug-cc-pwCVnZ less its highest diffuse shell for the heavier p block, with core potentials from Cu on. The d block's outer cores and the heavier p block's d shells are correlated, and other cores are frozen. On 14 small reactions of ours, the local approximation was 0.014 eV (0.6% of their mean size) from canonical CCSD(T) on average, and at most 0.04 eV (3%), and bound every complex a little too weakly.", "charges_and_bond_orders": "Charges, Wiberg's bond orders (both in intrinsic atomic orbitals) and frontier levels are ωB97M-V's in SMD. Atoms are numbered by their lines in that point's own structure, and angles are in degrees.", "free_energies": "A free energy adds to each method's energy the zero-point and thermal terms of a rigid rotor and harmonic oscillator, with Grimme's free-rotor entropy for soft modes, at 1 mol/L. Each state is the lowest arrangement that was found for it, with no symmetry number or entropy of conformers, so values are for one bond. Changes of conformer and of hydrogen bonds, the moves of protons away from an intermediate's centre or within the reactants' and products' complexes, and a metal's uptake of water are all taken to be fast.", "barriers_and_rates": "The barrier is the largest rise in free energy along the path, from the separate reactants, their complex, or any intermediate that is reached before that rise's top. B3LYP-D4, with estimated thermal terms, judges which minima off the path are so reached. But where such a minimum seemed deep enough to raise the barrier, and its way in lay within about 30 kJ/mol of that top, ωB97M-V at 25 °C settles it for all methods. Every method's barrier is along the path that is lowest by ωB97M-V, which needn't be its own lowest. Rates are Eyring's, with no tunnelling or recrossing. The continuum is that of pure water at 25 °C at every temperature, which is a rough stand-in for a hot or concentrated bath, and its own entropy is counted in the energy. Bringing molecules together costs a gas's entropy here, so a barrier from the separate reactants probably grows too fast with temperature, by roughly 15 kJ/mol in 100 K, and these rates give no reliable activation energy."}, "known_errors": "These calculations missed their check against measurements, in every method. On 31 measured rates of molecules in water, ωB97M-V's barriers are 13 kJ/mol (17%) off on average, which is over a hundredfold in rate. It orders 49 of 53 clearly different pairs of molecules' rates rightly, but its differences are about as far off as the measured ones are large. Against 19 etch rates of Si, Ge and their compounds, each taken as one site's barrier, it's 27 kJ/mol (30%) off, and orders only 16 of 21 clear pairs rightly, so it doesn't predict selectivities. Its 22 activation energies are 30 kJ/mol (51%) too low on average. No molecule tested an oxidation, fluoride's attack on Si, or any bond of Si or Ge but Si–O, and nothing tested HfO₂, ZrO₂, a low-k film or any III–V compound but AlN. For Si–N bonds, ωB97M-V's barriers are 38 kJ/mol (40%) too low on average against six etch rates of silicon nitride, and they wrongly make it faster than silica in dilute HF. Water's own path also runs in such a bath, so a barrier above water's doesn't mean that this etchant slows the step. In our own tests, three new searches in place of the one, with an earlier and less thorough way of following them up, moved 102 barriers by 4 kJ/mol (6%) on average, 13 of them by over 10, and by at most 26. Converging and vibrating the structures again in a triple-zeta basis on every atom moved 21 smaller cases' barriers by 1.2 kJ/mol (1.4%) on average, and by at most 4. The forces leave out the grid's response. Adding it, on a finer grid, moved 34 structures' free energies by 0.3 kJ/mol on average (0.4% of a typical barrier), and by at most 3.", "separate_reactants": {"about": "The zero of every level is the cluster alone at 1 mol/L, and the etchant together with its waters at 1 mol/L, each in the continuum.", "cluster": {"centre": "Si6", "centre's_charge": 2.07, "centre's_neighbours": [{"atoms": "Si6–N5", "group": "NH(Si), which leaves", "length_ang": 1.663, "bond_order": 0.88, "charge": -1.23, "hydrogen_bonds_accepted": 0}, {"atoms": "Si6–F7", "group": "F", "length_ang": 1.598, "bond_order": 0.64, "charge": -0.58, "hydrogen_bonds_accepted": 0, "angle_from_the_leaving_atom": 115}, {"atoms": "Si6–F8", "group": "F", "length_ang": 1.597, "bond_order": 0.64, "charge": -0.57, "hydrogen_bonds_accepted": 0, "angle_from_the_leaving_atom": 115}, {"atoms": "Si6–F9", "group": "F", "length_ang": 1.597, "bond_order": 0.65, "charge": -0.57, "hydrogen_bonds_accepted": 0, "angle_from_the_leaving_atom": 111}], "highest_filled_eV": -9.478, "lowest_empty_eV": 0.656}, "etchant_with_its_waters": {"molecules": "OH⁻ + 3 H₂O", "highest_filled_eV": -9.85}}, "mechanism": "associative: the centre takes a new group, and the bond breaks afterwards", "lowest_path_found": [{"point": "the reactants' complex", "molecules": "Si₂H₆N₄F₃⁻ + 4 H₂O", "free_energy_at_25_C_kJ_per_mol": {"ωB97M-V": 19.3, "PBE0-D3(BJ)": 13.4, "r²SCAN-D4": 15.4, "LC-ωPBE-D3(BJ)": 22.2, "ωB97M-V in C-PCM": 22.1}, "energy_without_thermal_terms_by_ωB97M-V_kJ_per_mol": -56.8, "centre": "Si6", "centre's_charge": 1.98, "centre's_neighbours": [{"atoms": "Si6–N5", "group": "N(Si), which leaves", "length_ang": 1.616, "bond_order": 1.07, "charge": -1.4, "hydrogen_bonds_accepted": 2}, {"atoms": "Si6–F7", "group": "F", "length_ang": 1.618, "bond_order": 0.61, "charge": -0.59, "hydrogen_bonds_accepted": 0, "angle_from_the_leaving_atom": 117}, {"atoms": "Si6–F8", "group": "F", "length_ang": 1.618, "bond_order": 0.61, "charge": -0.59, "hydrogen_bonds_accepted": 0, "angle_from_the_leaving_atom": 118}, {"atoms": "Si6–F9", "group": "F", "length_ang": 1.614, "bond_order": 0.61, "charge": -0.59, "hydrogen_bonds_accepted": 0, "angle_from_the_leaving_atom": 114}], "imaginary_modes_counted_as_real_per_cm": ["34i"]}, {"point": "saddle 1", "what": "Between the two ends of its descents, Si6–O10 forms and H23 moves from O10 to O11.", "unstable_mode_per_cm": "52i", "that_mode_mostly_changes": ["Si6–O10"], "free_energy_at_25_C_kJ_per_mol": {"ωB97M-V": 32.9, "PBE0-D3(BJ)": 35.9, "r²SCAN-D4": 28.7, "LC-ωPBE-D3(BJ)": 40.1, "ωB97M-V in C-PCM": 32.3}, "energy_without_thermal_terms_by_ωB97M-V_kJ_per_mol": -36.4, "centre": "Si6", "centre's_charge": 2.04, "centre's_neighbours": [{"atoms": "Si6–N5", "group": "NH(Si), which leaves", "length_ang": 1.666, "bond_order": 0.87, "charge": -1.21, "hydrogen_bonds_accepted": 0}, {"atoms": "Si6–F7", "group": "F", "length_ang": 1.599, "bond_order": 0.64, "charge": -0.57, "hydrogen_bonds_accepted": 0, "angle_from_the_leaving_atom": 117}, {"atoms": "Si6–F8", "group": "F", "length_ang": 1.6, "bond_order": 0.64, "charge": -0.58, "hydrogen_bonds_accepted": 0, "angle_from_the_leaving_atom": 120}, {"atoms": "Si6–F9", "group": "F", "length_ang": 1.612, "bond_order": 0.62, "charge": -0.59, "hydrogen_bonds_accepted": 0, "angle_from_the_leaving_atom": 108}, {"atoms": "Si6–O10", "group": "OH₂", "length_ang": 2.766, "bond_order": 0.1, "charge": -0.83, "hydrogen_bonds_accepted": 0, "angle_from_the_leaving_atom": 80}]}, {"point": "intermediate 1", "what": "an adduct", "molecules": "Si₂H₈N₄OF₃⁻ + 3 H₂O", "free_energy_at_25_C_kJ_per_mol": {"ωB97M-V": -67.4, "PBE0-D3(BJ)": -63.9, "r²SCAN-D4": -65.0, "LC-ωPBE-D3(BJ)": -66.5, "ωB97M-V in C-PCM": -61.4}, "energy_without_thermal_terms_by_ωB97M-V_kJ_per_mol": -145.4, "centre": "Si6", "centre's_charge": 1.95, "centre's_neighbours": [{"atoms": "Si6–N5", "group": "NH(Si), which leaves", "length_ang": 1.725, "bond_order": 0.76, "charge": -1.2, "hydrogen_bonds_accepted": 0}, {"atoms": "Si6–F7", "group": "F", "length_ang": 1.721, "bond_order": 0.49, "charge": -0.66, "hydrogen_bonds_accepted": 0, "angle_from_the_leaving_atom": 92}, {"atoms": "Si6–F8", "group": "F", "length_ang": 1.725, "bond_order": 0.46, "charge": -0.63, "hydrogen_bonds_accepted": 1, "angle_from_the_leaving_atom": 92}, {"atoms": "Si6–F9", "group": "F", "length_ang": 1.651, "bond_order": 0.58, "charge": -0.61, "hydrogen_bonds_accepted": 0, "angle_from_the_leaving_atom": 121}, {"atoms": "Si6–O10", "group": "OH", "length_ang": 1.685, "bond_order": 0.68, "charge": -0.9, "hydrogen_bonds_accepted": 1, "angle_from_the_leaving_atom": 123}], "imaginary_modes_counted_as_real_per_cm": ["5i"]}, {"point": "saddle 2", "what": "Between the two ends of its descents, H20 moves from O10 to N5.", "unstable_mode_per_cm": "928i", "that_mode_mostly_changes": ["O10–H20", "N5–H20"], "free_energy_at_25_C_kJ_per_mol": {"ωB97M-V": -3.8, "PBE0-D3(BJ)": -10.8, "r²SCAN-D4": -16.0, "LC-ωPBE-D3(BJ)": -8.9, "ωB97M-V in C-PCM": -0.3}, "energy_without_thermal_terms_by_ωB97M-V_kJ_per_mol": -76.6, "centre": "Si6", "centre's_charge": 1.98, "centre's_neighbours": [{"atoms": "Si6–N5", "group": "NH₂(Si), which leaves", "length_ang": 1.895, "bond_order": 0.52, "charge": -1.06, "hydrogen_bonds_accepted": 0}, {"atoms": "Si6–F7", "group": "F", "length_ang": 1.65, "bond_order": 0.57, "charge": -0.61, "hydrogen_bonds_accepted": 0, "angle_from_the_leaving_atom": 87}, {"atoms": "Si6–F8", "group": "F", "length_ang": 1.695, "bond_order": 0.53, "charge": -0.65, "hydrogen_bonds_accepted": 0, "angle_from_the_leaving_atom": 173}, {"atoms": "Si6–F9", "group": "F", "length_ang": 1.648, "bond_order": 0.57, "charge": -0.61, "hydrogen_bonds_accepted": 0, "angle_from_the_leaving_atom": 88}, {"atoms": "Si6–O13", "group": "OH", "length_ang": 1.653, "bond_order": 0.75, "charge": -0.94, "hydrogen_bonds_accepted": 0, "angle_from_the_leaving_atom": 96}], "other_changing_bonds": [{"atoms": "N5–H20", "length_ang": 1.242, "bond_order": 0.48}, {"atoms": "O10–H20", "length_ang": 1.285, "bond_order": 0.37}]}, {"point": "intermediate 2", "what": "an adduct", "molecules": "Si₂H₉N₄OF₃ + OH⁻ + 2 H₂O", "free_energy_at_25_C_kJ_per_mol": {"ωB97M-V": -14.3, "PBE0-D3(BJ)": -16.6, "r²SCAN-D4": -23.4, "LC-ωPBE-D3(BJ)": -14.9, "ωB97M-V in C-PCM": -10.1}, "energy_without_thermal_terms_by_ωB97M-V_kJ_per_mol": -98.3, "centre": "Si6", "centre's_charge": 1.99, "centre's_neighbours": [{"atoms": "Si6–N5", "group": "NH₂(Si), which leaves", "length_ang": 2.002, "bond_order": 0.42, "charge": -0.96, "hydrogen_bonds_accepted": 0}, {"atoms": "Si6–F7", "group": "F", "length_ang": 1.643, "bond_order": 0.57, "charge": -0.59, "hydrogen_bonds_accepted": 0, "angle_from_the_leaving_atom": 87}, {"atoms": "Si6–F8", "group": "F", "length_ang": 1.679, "bond_order": 0.54, "charge": -0.64, "hydrogen_bonds_accepted": 0, "angle_from_the_leaving_atom": 174}, {"atoms": "Si6–F9", "group": "F", "length_ang": 1.639, "bond_order": 0.58, "charge": -0.6, "hydrogen_bonds_accepted": 0, "angle_from_the_leaving_atom": 86}, {"atoms": "Si6–O13", "group": "OH", "length_ang": 1.622, "bond_order": 0.82, "charge": -0.97, "hydrogen_bonds_accepted": 0, "angle_from_the_leaving_atom": 92}]}, {"point": "saddle 3", "what": "Between the two ends of its descents, H27 moves from O13 to O10.", "unstable_mode_per_cm": "654i", "that_mode_mostly_changes": ["O10–H27", "O13–H27"], "free_energy_at_25_C_kJ_per_mol": {"ωB97M-V": -22.5, "PBE0-D3(BJ)": -24.6, "r²SCAN-D4": -32.4, "LC-ωPBE-D3(BJ)": -24.1, "ωB97M-V in C-PCM": -19.5}, "energy_without_thermal_terms_by_ωB97M-V_kJ_per_mol": -90.9, "note": "By ωB97M-V, with the thermal terms, it lies under a neighbouring minimum, and so is no barrier from that side.", "centre": "Si6", "centre's_charge": 1.97, "centre's_neighbours": [{"atoms": "Si6–N5", "group": "NH₂(Si), which leaves", "length_ang": 2.033, "bond_order": 0.4, "charge": -0.96, "hydrogen_bonds_accepted": 0}, {"atoms": "Si6–F7", "group": "F", "length_ang": 1.645, "bond_order": 0.56, "charge": -0.6, "hydrogen_bonds_accepted": 0, "angle_from_the_leaving_atom": 86}, {"atoms": "Si6–F8", "group": "F", "length_ang": 1.688, "bond_order": 0.53, "charge": -0.64, "hydrogen_bonds_accepted": 0, "angle_from_the_leaving_atom": 171}, {"atoms": "Si6–F9", "group": "F", "length_ang": 1.645, "bond_order": 0.57, "charge": -0.61, "hydrogen_bonds_accepted": 0, "angle_from_the_leaving_atom": 85}, {"atoms": "Si6–O13", "group": "OH", "length_ang": 1.603, "bond_order": 0.89, "charge": -1.04, "hydrogen_bonds_accepted": 0, "angle_from_the_leaving_atom": 92}], "other_changing_bonds": [{"atoms": "O10–H27", "length_ang": 1.251, "bond_order": 0.39}, {"atoms": "O13–H27", "length_ang": 1.169, "bond_order": 0.46}]}, {"point": "intermediate 3", "what": "an adduct", "molecules": "Si₂H₈N₄OF₃⁻ + 3 H₂O", "free_energy_at_25_C_kJ_per_mol": {"ωB97M-V": -30.9, "PBE0-D3(BJ)": -29.2, "r²SCAN-D4": -34.2, "LC-ωPBE-D3(BJ)": -29.3, "ωB97M-V in C-PCM": -28.6}, "energy_without_thermal_terms_by_ωB97M-V_kJ_per_mol": -108.3, "centre": "Si6", "centre's_charge": 1.95, "centre's_neighbours": [{"atoms": "Si6–N5", "group": "NH₂(Si), which leaves", "length_ang": 2.084, "bond_order": 0.36, "charge": -0.95, "hydrogen_bonds_accepted": 0}, {"atoms": "Si6–F7", "group": "F", "length_ang": 1.695, "bond_order": 0.53, "charge": -0.64, "hydrogen_bonds_accepted": 0, "angle_from_the_leaving_atom": 168}, {"atoms": "Si6–F8", "group": "F", "length_ang": 1.646, "bond_order": 0.57, "charge": -0.6, "hydrogen_bonds_accepted": 0, "angle_from_the_leaving_atom": 84}, {"atoms": "Si6–F9", "group": "F", "length_ang": 1.646, "bond_order": 0.57, "charge": -0.61, "hydrogen_bonds_accepted": 0, "angle_from_the_leaving_atom": 83}, {"atoms": "Si6–O10", "group": "O", "length_ang": 1.585, "bond_order": 0.94, "charge": -1.08, "hydrogen_bonds_accepted": 3, "angle_from_the_leaving_atom": 92}]}, {"point": "saddle 4", "what": "Between the two ends of its descents, Si6–N5 breaks.", "unstable_mode_per_cm": "160i", "that_mode_mostly_changes": ["N5–Si6"], "free_energy_at_25_C_kJ_per_mol": {"ωB97M-V": -30.1, "PBE0-D3(BJ)": -27.1, "r²SCAN-D4": -32.8, "LC-ωPBE-D3(BJ)": -25.2, "ωB97M-V in C-PCM": -29.6}, "energy_without_thermal_terms_by_ωB97M-V_kJ_per_mol": -106.9, "centre": "Si6", "centre's_charge": 1.97, "centre's_neighbours": [{"atoms": "Si6–N5", "group": "NH₂(Si), which leaves", "length_ang": 2.302, "bond_order": 0.26, "charge": -0.97, "hydrogen_bonds_accepted": 0}, {"atoms": "Si6–F7", "group": "F", "length_ang": 1.671, "bond_order": 0.55, "charge": -0.63, "hydrogen_bonds_accepted": 0, "angle_from_the_leaving_atom": 168}, {"atoms": "Si6–F8", "group": "F", "length_ang": 1.631, "bond_order": 0.59, "charge": -0.59, "hydrogen_bonds_accepted": 0, "angle_from_the_leaving_atom": 82}, {"atoms": "Si6–F9", "group": "F", "length_ang": 1.631, "bond_order": 0.59, "charge": -0.6, "hydrogen_bonds_accepted": 0, "angle_from_the_leaving_atom": 80}, {"atoms": "Si6–O10", "group": "O", "length_ang": 1.574, "bond_order": 0.98, "charge": -1.08, "hydrogen_bonds_accepted": 3, "angle_from_the_leaving_atom": 89}]}, {"point": "the products' complex", "molecules": "SiH₂O₂F₃⁻ + SiH₈N₄ + 2 H₂O", "free_energy_at_25_C_kJ_per_mol": {"ωB97M-V": -89.6, "PBE0-D3(BJ)": -84.3, "r²SCAN-D4": -92.1, "LC-ωPBE-D3(BJ)": -85.6, "ωB97M-V in C-PCM": -92.7}, "energy_without_thermal_terms_by_ωB97M-V_kJ_per_mol": -178.6, "centre": "Si6", "centre's_charge": 1.99, "centre's_neighbours": [{"atoms": "Si6–N5", "group": "NH₂(Si), which leaves", "length_ang": 4.108, "bond_order": 0, "charge": -1.05, "hydrogen_bonds_accepted": 0}, {"atoms": "Si6–F7", "group": "F", "length_ang": 1.72, "bond_order": 0.49, "charge": -0.66, "hydrogen_bonds_accepted": 0}, {"atoms": "Si6–F8", "group": "F", "length_ang": 1.7, "bond_order": 0.5, "charge": -0.66, "hydrogen_bonds_accepted": 0}, {"atoms": "Si6–F9", "group": "F", "length_ang": 1.649, "bond_order": 0.58, "charge": -0.61, "hydrogen_bonds_accepted": 0}, {"atoms": "Si6–O10", "group": "OH", "length_ang": 1.683, "bond_order": 0.67, "charge": -0.9, "hydrogen_bonds_accepted": 1}, {"atoms": "Si6–O13", "group": "OH", "length_ang": 1.659, "bond_order": 0.72, "charge": -0.91, "hydrogen_bonds_accepted": 1}]}], "barrier": {"at_25_C_kJ_per_mol": {"ωB97M-V": 63.6, "PBE0-D3(BJ)": 53.1, "r²SCAN-D4": 49.0, "LC-ωPBE-D3(BJ)": 57.7, "ωB97M-V in C-PCM": 61.1}, "range_over_the_methods_kJ_per_mol": 14.6, "that_range_as_percent_of_ωB97M-V's_barrier": 23, "by_ωB97M-V_it_runs": "from intermediate 1 to saddle 2", "its_parts_by_ωB97M-V_kJ_per_mol": {"energy_in_a_vacuum": 84.8, "the_continuum": -16.0, "zero_point_energy": -11.2, "thermal_enthalpy": -3.2, "minus_T_times_entropy": 9.3}, "the_same_rise_by_the_structures'_B3LYP-D4_kJ_per_mol": 61.3}, "rates": [{"celsius": 25, "barrier_by_ωB97M-V_kJ_per_mol": 63.6, "log10_of_the_rate_per_second_with_1_mol_per_L_of_etchant": {"ωB97M-V": 1.7, "PBE0-D3(BJ)": 3.5, "r²SCAN-D4": 4.2, "LC-ωPBE-D3(BJ)": 2.7, "ωB97M-V in C-PCM": 2.1}}, {"celsius": 80, "barrier_by_ωB97M-V_kJ_per_mol": 65.0, "log10_of_the_rate_per_second_with_1_mol_per_L_of_etchant": {"ωB97M-V": 3.3, "PBE0-D3(BJ)": 4.8, "r²SCAN-D4": 5.4, "LC-ωPBE-D3(BJ)": 4.1, "ωB97M-V in C-PCM": 3.6}}], "another_path": {"mechanism": "associative: the centre takes a new group, and the bond breaks afterwards", "points": ["the reactants' complex", "saddle 1", "intermediate 1", {"point": "saddle 5", "what": "Between the two ends of its descents, Si6–N5 breaks, H20 moves from O10 to N5 and H23 moves from O13 to O10.", "unstable_mode_per_cm": "996i", "that_mode_mostly_changes": ["O10–H20", "N5–H20"], "free_energy_at_25_C_kJ_per_mol": {"ωB97M-V": -0.6, "PBE0-D3(BJ)": -7.9, "r²SCAN-D4": -13.0, "LC-ωPBE-D3(BJ)": -5.3, "ωB97M-V in C-PCM": 2.8}, "energy_without_thermal_terms_by_ωB97M-V_kJ_per_mol": -72.6, "centre": "Si6", "centre's_charge": 1.98, "centre's_neighbours": [{"atoms": "Si6–N5", "group": "NH₂(Si), which leaves", "length_ang": 1.907, "bond_order": 0.52, "charge": -1.06, "hydrogen_bonds_accepted": 0}, {"atoms": "Si6–F7", "group": "F", "length_ang": 1.651, "bond_order": 0.56, "charge": -0.6, "hydrogen_bonds_accepted": 0, "angle_from_the_leaving_atom": 89}, {"atoms": "Si6–F8", "group": "F", "length_ang": 1.695, "bond_order": 0.53, "charge": -0.65, "hydrogen_bonds_accepted": 0, "angle_from_the_leaving_atom": 175}, {"atoms": "Si6–F9", "group": "F", "length_ang": 1.651, "bond_order": 0.57, "charge": -0.61, "hydrogen_bonds_accepted": 0, "angle_from_the_leaving_atom": 88}, {"atoms": "Si6–O13", "group": "OH", "length_ang": 1.649, "bond_order": 0.76, "charge": -0.95, "hydrogen_bonds_accepted": 0, "angle_from_the_leaving_atom": 94}], "other_changing_bonds": [{"atoms": "N5–H20", "length_ang": 1.248, "bond_order": 0.48}, {"atoms": "O10–H20", "length_ang": 1.277, "bond_order": 0.38}]}, "the products' complex"], "barrier_at_25_C_kJ_per_mol": {"ωB97M-V": 66.7, "PBE0-D3(BJ)": 56.0, "r²SCAN-D4": 52.0, "LC-ωPBE-D3(BJ)": 61.3, "ωB97M-V in C-PCM": 64.2}}, "net_reaction": {"about": "That bond's reaction with the neutral reagent, between separate molecules in the continuum with no explicit water, each at 1 mol/L but for water, which is pure. Against eight measured equilibria, ωB97M-V's net reactions are 28 kJ/mol (109%) too favourable for the four in which HF replaces a borate's OH, and 6 (47%) off on average for the rest.", "smiles": "N[Si](N)(N)N[Si](F)(F)F + O >> N[Si](N)(N)N + O[Si](F)(F)F", "free_energy_at_25_C_kJ_per_mol": {"ωB97M-V": -18.7, "PBE0-D3(BJ)": -16.4, "r²SCAN-D4": -21.6, "LC-ωPBE-D3(BJ)": -14.0, "CCSD(T)": -21.5, "ωB97M-V in C-PCM": -25.3}, "energy_without_thermal_terms_by_ωB97M-V_kJ_per_mol": -0.2}, "other_saddles_or_held_points": {"about": "These are the structures' own B3LYP-D4 energies, with no thermal terms, above the reactants' complex. None is on the paths above.", "list": [{"between": ["the products' complex", "an adduct"], "is_a_saddle": true, "energy_kJ_per_mol": -62.4, "changing_bonds_ang": ["N–Si 2.75"]}, {"between": ["intermediate 1", "an adduct"], "is_a_saddle": true, "energy_kJ_per_mol": -23.3, "changing_bonds_ang": ["Si–O 2.35"]}, {"between": ["an adduct", "an adduct"], "is_a_saddle": true, "energy_kJ_per_mol": -20.8, "changing_bonds_ang": ["N–H 1.35", "O–H 1.17"]}, {"between": ["an adduct", "an adduct"], "is_a_saddle": true, "energy_kJ_per_mol": -8.0, "changing_bonds_ang": ["N–H 1.23", "O–H 1.30"]}, {"between": ["intermediate 1", "an adduct"], "is_a_saddle": true, "energy_kJ_per_mol": 24.6, "changing_bonds_ang": ["O–H 1.05", "O–H 1.30", "O–H 1.47", "O–H 1.14"]}, {"between": ["the reactants' complex", "an adduct"], "is_a_saddle": true, "energy_kJ_per_mol": 39.2, "changing_bonds_ang": ["Si–O 2.56"]}]}, "starts_in_the_search": 8197, "series": ["SiF₃ bound to N, in which what changes is the group that leaves", "SiF₃–NHSi(NH₂)₃ with each etchant"], "structures_ang": {"the separate cluster": ["N 0.958 1.540 -1.154", "Si -0.173 0.371 -0.635", "N -1.023 1.132 0.652", "N -0.908 -0.220 -2.062", "N 0.402 -1.086 0.161", "Si 0.631 -1.305 1.794", "F -0.702 -1.359 2.674", "F 1.518 -0.186 2.509", "F 1.370 -2.691 2.084", "H 1.450 2.126 -0.484", "H 1.519 1.382 -1.987", "H -1.227 2.128 0.588", "H -1.792 0.649 1.112", "H -1.236 0.429 -2.774", "H -1.487 -1.055 -2.037", "H 0.701 -1.854 -0.442"], "the reactants' complex": ["N -0.926 2.034 0.861", "Si 0.299 0.892 0.357", "N 0.806 0.187 1.844", "N 1.783 1.560 -0.286", "N -0.372 -0.146 -0.797", "Si -0.953 0.005 -2.298", "F 0.087 0.443 -3.458", "F -2.161 1.056 -2.533", "F -1.568 -1.363 -2.893", "O -2.105 -1.832 0.618", "O 3.513 -0.694 -0.543", "O -2.880 0.418 2.165", "O 1.275 -2.421 -0.806", "H -0.624 2.764 1.508", "H -1.465 2.472 0.114", "H 1.615 -0.431 1.841", "H 0.099 -0.171 2.482", "H 2.250 2.261 0.291", "H 1.739 1.912 -1.243", "H -1.541 -2.463 1.089", "H -1.470 -1.259 0.101", "H 2.835 -1.399 -0.629", "H 2.965 0.129 -0.450", "H -2.222 1.034 1.747", "H -2.696 -0.434 1.715", "H 1.058 -2.921 -0.005", "H 0.660 -1.633 -0.789"], "saddle 1": ["N 0.257 0.167 3.079", "Si 0.050 0.801 1.504", "N 0.849 2.319 1.540", "N -1.639 0.644 1.184", "N 0.771 -0.031 0.141", "Si 2.378 -0.179 -0.273", "F 2.867 -1.626 -0.743", "F 3.047 0.895 -1.253", "F 3.249 0.055 1.063", "O 1.204 -0.609 -2.741", "O -1.064 -1.533 -1.895", "O -2.154 0.849 -1.883", "O -2.029 -2.158 0.520", "H -0.226 -0.685 3.355", "H 1.152 0.249 3.554", "H 0.996 2.837 0.676", "H 0.700 2.955 2.320", "H -1.959 0.879 0.240", "H -2.279 1.033 1.876", "H -1.454 1.442 -2.192", "H 1.718 -1.326 -3.140", "H -1.477 -2.085 -2.575", "H 0.315 -1.032 -2.477", "H -1.739 -0.079 -1.919", "H 0.113 -0.524 -0.469", "H -1.674 -2.000 -0.406", "H -1.972 -1.257 0.914"], "intermediate 1": ["N 0.948 0.453 -2.153", "Si -0.054 0.296 -0.740", "N -1.586 1.060 -1.040", "N 0.830 1.123 0.496", "N -0.325 -1.352 -0.329", "Si -0.659 -2.173 1.151", "F -0.511 -3.712 0.395", "F -0.867 -0.680 1.991", "F -2.208 -2.567 1.566", "O 0.541 -2.567 2.267", "O 2.693 -0.727 1.645", "O -2.970 1.064 1.448", "O 1.654 3.182 -2.433", "H 1.854 -0.019 -2.123", "H 0.503 0.233 -3.045", "H -1.555 2.032 -1.355", "H -2.234 0.548 -1.641", "H 1.234 2.020 0.228", "H 0.356 1.221 1.393", "H -0.140 -1.988 -1.104", "H 0.904 -3.454 2.131", "H 2.131 -0.048 1.194", "H 2.043 -1.398 1.933", "H -2.378 0.429 1.891", "H -2.550 1.130 0.551", "H 0.950 3.667 -1.978", "H 1.396 2.226 -2.339"], "saddle 2": ["N 1.658 -1.308 -0.226", "Si 1.016 -0.009 0.694", "N 1.823 1.414 0.217", "N 1.125 -0.241 2.411", "N -0.727 0.002 0.373", "Si -1.835 -1.492 0.733", "F -3.128 -0.479 0.573", "F -2.926 -2.781 0.884", "F -1.210 -2.219 -0.608", "O -1.131 0.807 -1.987", "O -0.832 3.335 -1.191", "O 1.000 -0.511 -2.980", "O -1.190 -1.831 2.217", "H 1.172 -2.203 -0.223", "H 2.665 -1.459 -0.185", "H 1.918 2.203 0.852", "H 1.848 1.712 -0.756", "H 0.859 0.546 3.007", "H 1.995 -0.637 2.771", "H -0.944 0.359 -0.797", "H -2.018 0.539 -2.267", "H -0.151 3.230 -0.510", "H -0.981 2.402 -1.526", "H 0.173 -0.020 -2.722", "H 1.326 -0.840 -2.112", "H -1.121 0.791 0.899", "H -0.381 -1.310 2.459"], "intermediate 2": ["N 1.300 -1.326 0.652", "Si 0.874 0.283 1.099", "N 2.010 1.288 0.298", "N 0.725 0.811 2.714", "N -0.786 0.523 0.439", "Si -2.286 -0.741 0.838", "F -1.330 -1.344 2.031", "F -3.540 -1.739 1.340", "F -3.150 0.589 1.254", "O -0.949 -0.033 -2.399", "O 0.782 2.046 -2.309", "O 1.150 -1.669 -2.237", "O -2.270 -1.324 -0.675", "H 0.710 -2.079 1.002", "H 2.277 -1.582 0.799", "H 2.285 2.171 0.725", "H 2.803 0.859 -0.176", "H -0.013 0.440 3.309", "H 1.564 1.002 3.256", "H -0.749 0.573 -0.595", "H 0.133 1.293 -2.397", "H -1.531 0.123 -3.156", "H 1.212 1.877 -1.444", "H 0.363 -1.083 -2.422", "H 1.245 -1.591 -1.261", "H -1.100 1.454 0.732", "H -1.730 -0.822 -1.418"], "saddle 3": ["N 1.618 -1.180 0.611", "Si 1.243 0.304 1.407", "N 2.539 1.341 1.034", "N 0.979 0.447 3.086", "N -0.341 0.753 0.680", "Si -2.086 -0.189 1.125", "F -1.153 -1.445 1.634", "F -3.461 -0.956 1.735", "F -2.276 1.017 2.226", "O -1.108 0.452 -2.221", "O -1.662 -1.173 -4.270", "O 1.399 -0.634 -2.233", "O -2.598 -0.083 -0.391", "H 0.941 -1.936 0.706", "H 2.557 -1.550 0.759", "H 2.630 2.254 1.474", "H 2.988 1.319 0.122", "H 0.152 0.053 3.527", "H 1.775 0.413 3.720", "H -0.267 0.700 -0.348", "H -1.202 1.382 -2.472", "H -1.451 -0.552 -3.513", "H -0.827 -1.629 -4.450", "H 0.502 -0.212 -2.261", "H 1.527 -0.847 -1.279", "H -0.519 1.745 0.870", "H -1.897 0.206 -1.281"], "intermediate 3": ["N -0.661 3.209 0.359", "Si -0.274 1.802 -0.517", "N 0.144 2.328 -2.085", "N -1.522 0.667 -0.183", "N 1.174 0.878 0.019", "Si 1.654 -0.978 -0.796", "F 2.339 -2.332 -1.552", "F 1.724 -0.154 -2.219", "F 2.997 -0.817 0.142", "O 0.318 -1.629 -0.245", "O -0.460 -4.020 -1.000", "O 0.091 -1.968 2.351", "O -1.533 0.286 2.665", "H -1.108 3.160 1.270", "H -0.139 4.074 0.239", "H -0.450 2.992 -2.575", "H 0.602 1.687 -2.729", "H -2.465 0.856 -0.518", "H -1.250 -0.309 -0.346", "H 2.007 1.468 -0.075", "H -1.608 0.492 1.701", "H -1.379 -4.067 -0.701", "H -0.147 -3.101 -0.723", "H 0.178 -1.862 1.352", "H -0.349 -2.822 2.478", "H -0.982 -0.530 2.667", "H 1.098 0.688 1.023"], "saddle 4": ["N -0.763 3.245 0.323", "Si -0.266 1.824 -0.486", "N 0.159 2.330 -2.064", "N -1.498 0.661 -0.162", "N 1.175 0.960 0.077", "Si 1.704 -1.083 -0.844", "F 2.377 -2.414 -1.598", "F 1.773 -0.185 -2.205", "F 3.010 -0.856 0.106", "O 0.356 -1.657 -0.269", "O -0.575 -4.022 -0.982", "O 0.166 -1.954 2.348", "O -1.519 0.259 2.671", "H -1.221 3.199 1.229", "H -0.263 4.123 0.204", "H -0.458 2.951 -2.582", "H 0.645 1.687 -2.683", "H -2.442 0.838 -0.503", "H -1.210 -0.306 -0.344", "H 2.022 1.527 -0.018", "H -1.589 0.471 1.706", "H -1.521 -3.972 -0.782", "H -0.212 -3.121 -0.725", "H 0.237 -1.863 1.349", "H -0.247 -2.818 2.494", "H -0.947 -0.542 2.671", "H 1.107 0.718 1.069"], "the products' complex": ["N 1.472 -1.641 -1.201", "Si 1.295 -1.306 0.498", "N 1.939 0.310 0.632", "N 2.073 -2.265 1.691", "N -0.375 -1.524 0.790", "Si -1.391 2.443 0.457", "F -0.769 1.894 1.964", "F -2.069 3.044 -0.982", "F -1.512 3.954 1.108", "O -2.699 1.393 0.594", "O -0.221 0.263 -2.485", "O -2.762 -0.467 -1.553", "O -0.003 2.036 -0.356", "H 2.397 -1.491 -1.607", "H 1.132 -2.552 -1.512", "H 2.234 0.604 1.564", "H 2.677 0.559 -0.028", "H 3.069 -2.150 1.866", "H 1.790 -3.231 1.842", "H -0.727 -1.514 1.745", "H -0.163 0.994 -1.826", "H -2.658 0.845 1.391", "H -2.824 0.172 -0.812", "H 0.379 -0.429 -2.101", "H -1.882 -0.271 -1.951", "H -1.066 -1.141 0.148", "H 0.665 1.470 0.125"], "saddle 5": ["N 0.455 -1.485 -0.537", "Si 0.528 -0.208 0.629", "N 2.023 0.576 0.260", "N 0.608 -0.532 2.309", "N -0.901 0.794 0.361", "Si -2.686 0.244 0.747", "F -2.182 -1.328 0.729", "F -4.222 -0.294 1.220", "F -2.589 1.076 2.169", "O -1.160 1.664 -1.984", "O 4.100 -1.314 0.759", "O 0.416 -0.214 -3.124", "O -3.315 0.938 -0.610", "H -0.391 -2.054 -0.527", "H 1.266 -2.104 -0.559", "H 2.299 1.357 0.856", "H 2.188 0.827 -0.715", "H 1.421 -1.017 2.684", "H -0.230 -0.802 2.820", "H -0.920 1.222 -0.811", "H -0.903 2.598 -1.991", "H 3.378 -0.659 0.570", "H -2.641 1.321 -1.237", "H -0.148 0.549 -2.829", "H 0.489 -0.736 -2.290", "H -0.754 1.664 0.885", "H 3.873 -2.084 0.217"]}, "run_times": ["search by a learned potential (OrbMol-v2) plus a model of solvation (27 atoms): 555 s on 32 vCPUs (AMD EPYC).", "convergence of saddles, with the descents to their ends, by B3LYP-D4 in C-PCM water, in PySCF, 12 runs (27 atoms): 308 to 886 s each on 8 vCPUs (AMD EPYC).", "relaxation of the lowest candidates by B3LYP-D4 in C-PCM water, in PySCF, 6 runs (16 to 27 atoms): 146 to 704 s each on 8 vCPUs (AMD EPYC, Intel Xeon).", "vibrations by B3LYP-D4 in C-PCM water, in PySCF, 10 runs (27 atoms): 440 to 718 s each on 32 vCPUs (AMD EPYC, Intel Xeon).", "def2-TZVPD single points in PySCF, in four functionals in SMD water, and in ωB97M-V also in C-PCM and a vacuum, 18 runs (27 atoms): 504 to 941 s each on 8 vCPUs (AMD EPYC, Intel Xeon).", "search by a learned potential (OrbMol-v2) plus a model of solvation, 3 runs (11 to 16 atoms): 157 to 298 s each on 16 vCPUs (AMD EPYC, Intel Xeon).", "vibrations by B3LYP-D4 in C-PCM water, in PySCF (16 atoms): 237 s on 16 vCPUs (AMD EPYC).", "relaxation of the lowest candidates by B3LYP-D4 in C-PCM water, in PySCF, 4 runs (3 to 13 atoms): 16 to 108 s each on 4 vCPUs (AMD EPYC).", "vibrations by B3LYP-D4 in C-PCM water, in PySCF, 4 runs (3 to 13 atoms): 7 to 189 s each on 4 vCPUs (AMD EPYC).", "search by a learned potential (OrbMol-v2) plus a model of solvation, 2 runs (3 to 6 atoms): 10 to 93 s each on 4 vCPUs (AMD EPYC).", "def2-TZVPD single points in PySCF, in four functionals in SMD water, and in ωB97M-V also in C-PCM and a vacuum, 5 runs (3 to 16 atoms): 18 to 313 s each on 4 vCPUs (AMD EPYC, Intel Xeon)."]}